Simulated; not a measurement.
{"material": "amorphous SiO₂/largely crystalline HfO₂ with an oxide layer of 50% Ca and 50% Ga", "family": "dipole layers between amorphous silica and largely crystalline hafnia", "design": {"dopant": "Ca", "codopant": "Ga", "share": 50}, "added_cations_1e14_per_cm2": {"Ca": 3.63, "Ga": 3.63}, "method": "Learned potentials made this structure. NEP89 quenched the two films, and PET-MAD relaxed them, and then, with every mass set to 25 u, melted the middle of the stack at 5000 K, held it at 3200 K for 4.5 ps, cooled it to 1400 K in 9 ps and then to 100 K, and relaxed it. r²SCAN at 500 eV (PAW, Γ point, dipole correction) then relaxed it for up to 12 steps, towards 0.12 eV/Å. Atoms tagged 0 stayed where the potentials put them, and those tagged 2 moved as one body. The undoped stacks' and crystalline oxides' values were calculated beforehand in the DFT code, with the same PAW files. A threshold shift is the vacuum step of a blank, which is the same stack with a layer of HfO₂, less this stack's.", "check_against_measurements": "This method missed its check: for six elements, differences between mean shifts were 0.32 V off, where 0.25 was allowed and predicting no change gives 0.44. That supports a large change's direction, and not its size. The other quantities are unchecked. No measured shift was compared for Ca. No measured shift was compared for Ga.", "limits": "There is no silicon channel, gate metal or fixed charge, and the layer was put at the interface by hand. The potentials have no explicit long-range electrostatics. PET-MAD's energies favour large dipoles more than r²SCAN's do, so it probably exaggerates differences between layers. The slab's free faces can set its gap. The melt's height is fixed by an assumed volume for each oxide, which the added thickness mostly repeats.", "note": "This is one small glass. Its step scatters from glass to glass by 0.6 to 1.2 V, depending on the layer, so only the mean of many is a prediction. A state's shares are as the DFT code divides it among the atoms, and another division would give other shares.", "zero_of_the_shifts": "The blank only adds HfO₂ to HfO₂, which should shift nothing, yet its vacuum step lies 0.26 ± 0.05 V from that of the stack with no layer, for an unknown cause. So the zero of these shifts is unsure by about that much, and those from the blank were mostly more negative than the measured ones.", "threshold_shift_of_all_cells_V": {"mean": -0.454, "standard_error": 0.081, "cells": 127, "mean_from_the_stack_with_no_layer": -0.193}, "r2SCAN": {"vacuum_step_hafnia_less_silica_eV": -1.376, "slab_gap_eV": 3.83, "highest_filled_state_shares": {"O": 0.93, "Si": 0.0, "Hf": 0.01, "Ga": 0.03, "Ca": 0.02}, "lowest_empty_state_shares": {"O": 0.4, "Si": 0.0, "Hf": 0.58, "Ga": 0.02, "Ca": 0.0}, "threshold_shift_V": 0.369, "largest_force_left_eV_per_angstrom": 0.036, "dopants": {"Ca": {"effective_coordination_number": 4.62, "oxygen_bond_angstrom": 2.336, "share_of_its_oxygens_on_Si": 0.22, "share_of_its_oxygens_on_Hf": 0.72}, "Ga": {"effective_coordination_number": 3.93, "oxygen_bond_angstrom": 1.835, "share_of_its_oxygens_on_Si": 0.2, "share_of_its_oxygens_on_Hf": 0.73}}, "Si_O_Si_bridges": 45, "oxygens_on_one_Si": 6, "O_O_bonds": 0}, "structure_from_the_learned_potentials": {"cell_angstrom": [10.5, 10.5, 29.0], "elements": "O Si O Si O O O O O O Si O Si O O O O Si O Si O O O Si O O Si O O O O Si Si Si O O Si O Si O O O O O O O Si Si Si O Si O Si Si O Si O O O O Si O Si Si O O O O O O Si O O Hf O O Hf Hf Hf Hf O Hf O O Hf O Hf Hf Hf Hf O Hf O O O Hf O O Hf Hf O O O O O O O O O O O Hf Hf O O O O O Hf O Hf Hf O Hf Hf O O O Hf O O O O O O O Hf O O O O O O O O O Ga O Ga Ca Ga Ga Ca O Ca O O O O O O Ca", "tags": "011100111010010010100100011001100000111000110001110100000111101111111011211212222112122221111221122112222122121211212221211211122221121111121211111111111111111111", "positions_angstrom": [[3.092, 1.121, 7.776], [7.871, 6.989, 12.898], [5.156, 5.929, 10.208], [6.955, 0.314, 10.804], [2.183, 6.984, 5.984], [3.866, 6.94, 8.025], [1.624, 2.48, 9.404], [10.118, 8.504, 9.648], [3.615, 2.731, 10.883], [9.058, 6.115, 8.694], [0.602, 9.453, 10.565], [5.565, 9.463, 7.617], [1.804, 0.98, 8.741], [0.218, 6.193, 10.804], [3.583, 2.873, 5.962], [0.832, 9.074, 6.623], [7.766, 1.556, 10.174], [8.568, 6.41, 7.183], [1.793, 10.209, 9.748], [7.041, 9.083, 8.179], [3.903, 4.361, 8.259], [9.24, 7.629, 12.283], [1.005, 6.893, 8.296], [4.42, 4.039, 6.744], [9.868, 6.897, 6.294], [6.725, 8.083, 12.959], [4.838, 2.384, 11.844], [9.535, 0.22, 5.615], [8.294, 2.97, 8.244], [1.264, 3.479, 11.746], [5.542, 1.024, 11.244], [8.001, 0.454, 6.148], [0.483, 0.132, 6.35], [3.167, 1.306, 6.17], [6.786, 10.088, 5.41], [8.024, 4.979, 6.561], [0.279, 7.169, 12.131], [7.304, 5.818, 11.908], [10.204, 3.321, 12.153], [7.524, 7.674, 7.425], [7.779, 2.079, 5.969], [0.487, 0.898, 7.796], [6.927, 9.48, 9.807], [10.084, 4.238, 13.524], [7.997, 10.326, 7.677], [5.934, 3.531, 6.951], [3.774, 6.914, 6.381], [8.13, 3.071, 9.822], [2.293, 3.538, 10.453], [10.243, 0.096, 11.281], [7.532, 3.424, 6.893], [5.688, 3.78, 11.958], [3.947, 5.738, 9.132], [5.308, 9.598, 6.02], [4.627, 8.132, 5.669], [0.841, 7.464, 6.772], [4.285, 0.281, 5.603], [6.991, 4.205, 9.855], [7.627, 10.106, 17.996], [7.778, 0.027, 12.175], [9.306, 0.37, 12.579], [4.343, 5.45, 5.916], [10.318, 6.885, 9.399], [6.243, 4.995, 11.03], [9.322, 3.566, 10.818], [0.866, 6.512, 13.477], [2.672, 5.119, 10.103], [1.2, 8.444, 11.699], [5.367, 10.166, 14.506], [1.712, 0.873, 5.538], [0.604, 5.203, 14.44], [4.343, 2.133, 13.358], [3.684, 3.113, 21.584], [3.711, 9.714, 15.779], [5.016, 9.659, 17.526], [8.885, 8.359, 23.538], [1.35, 8.315, 17.888], [10.182, 3.108, 23.166], [2.27, 8.361, 22.065], [4.934, 3.109, 23.168], [6.405, 10.109, 21.776], [6.495, 8.395, 18.031], [4.557, 7.884, 15.106], [8.934, 6.608, 21.58], [9.04, 7.174, 16.134], [8.884, 1.361, 23.538], [10.181, 6.608, 23.166], [10.183, 10.108, 23.167], [7.519, 1.359, 22.062], [1.223, 1.222, 18.125], [4.187, 1.343, 16.016], [3.82, 3.057, 19.386], [2.568, 10.228, 17.766], [8.934, 10.108, 21.581], [3.636, 8.362, 23.542], [6.274, 4.858, 18.264], [2.137, 10.471, 14.72], [3.635, 4.865, 23.542], [2.269, 4.862, 22.066], [3.868, 6.608, 19.464], [5.012, 4.87, 19.819], [0.826, 4.859, 23.588], [3.635, 1.362, 23.541], [8.885, 4.86, 23.539], [1.156, 6.611, 21.777], [9.627, 1.966, 12.874], [8.935, 3.109, 21.58], [6.078, 8.358, 23.586], [10.076, 1.695, 19.121], [6.407, 3.108, 21.777], [10.168, 4.701, 19.204], [4.933, 10.108, 23.167], [8.905, 10.309, 19.436], [7.996, 8.314, 19.82], [6.077, 1.358, 23.589], [8.298, 6.491, 14.378], [1.156, 3.109, 21.779], [1.156, 10.111, 21.778], [7.52, 4.859, 22.063], [4.963, 3.496, 17.719], [2.268, 1.36, 22.067], [8.984, 6.473, 19.466], [2.488, 8.315, 19.753], [7.519, 8.359, 22.063], [3.932, 10.085, 19.364], [2.526, 4.817, 20.016], [7.767, 3.398, 17.762], [3.684, 10.11, 21.583], [4.932, 6.608, 23.166], [6.405, 6.608, 21.776], [3.685, 6.612, 21.582], [10.344, 8.698, 16.161], [4.906, 1.331, 19.364], [0.827, 8.359, 23.59], [5.15, 6.52, 17.772], [2.437, 1.313, 19.902], [8.78, 3.126, 19.451], [7.666, 4.902, 19.936], [0.196, 9.86, 18.679], [0.827, 1.358, 23.59], [10.222, 7.139, 18.13], [6.077, 4.858, 23.588], [5.1, 8.328, 19.663], [2.321, 6.279, 17.994], [9.646, 10.128, 13.935], [7.023, 2.095, 15.289], [0.408, 10.206, 15.226], [2.006, 4.55, 14.855], [5.49, 1.469, 14.649], [8.976, 2.873, 15.443], [6.162, 8.533, 14.583], [1.371, 4.783, 18.557], [2.522, 2.276, 14.875], [7.723, 1.434, 19.986], [3.41, 6.245, 15.915], [2.096, 3.137, 18.012], [10.248, 5.49, 15.8], [7.776, 6.452, 17.806], [0.351, 1.372, 16.243], [7.252, 8.26, 16.085], [2.41, 8.187, 16.281], [6.175, 1.455, 17.434]]}, "structure_after_r2SCAN": {"cell_angstrom": [10.5, 10.5, 29.0], "elements": "O Si O Si O O O O O O Si O Si O O O O Si O Si O O O Si O O Si O O O O Si Si Si O O Si O Si O O O O O O O Si Si Si O Si O Si Si O Si O O O O Si O Si Si O O O O O O Si O O Hf O O Hf Hf Hf Hf O Hf O O Hf O Hf Hf Hf Hf O Hf O O O Hf O O Hf Hf O O O O O O O O O O O Hf Hf O O O O O Hf O Hf Hf O Hf Hf O O O Hf O O O O O O O Hf O O O O O O O O O Ga O Ga Ca Ga Ga Ca O Ca O O O O O O Ca", "tags": "011100111010010010100100011001100000111000110001110100000111101111111011211212222112122221111221122112222122121211212221211211122221121111121211111111111111111111", "positions_angstrom": [[3.092, 1.121, 7.776], [7.765, 6.941, 12.845], [5.134, 5.914, 10.22], [6.868, 0.298, 10.773], [2.183, 6.984, 5.984], [3.866, 6.94, 8.025], [1.589, 2.49, 9.377], [10.099, 8.505, 9.619], [3.564, 2.752, 10.835], [9.058, 6.115, 8.694], [0.552, 9.463, 10.555], [5.565, 9.463, 7.617], [1.804, 0.98, 8.741], [0.196, 6.208, 10.809], [3.583, 2.873, 5.962], [0.832, 9.074, 6.623], [7.707, 1.504, 10.119], [8.568, 6.41, 7.183], [1.769, 10.218, 9.766], [7.041, 9.083, 8.179], [3.903, 4.361, 8.259], [9.137, 7.601, 12.264], [1.005, 6.893, 8.296], [4.42, 4.039, 6.744], [9.868, 6.897, 6.294], [6.579, 7.997, 12.874], [4.748, 2.374, 11.825], [9.535, 0.22, 5.615], [8.294, 2.97, 8.244], [1.19, 3.469, 11.721], [5.466, 1.03, 11.206], [8.001, 0.454, 6.148], [0.483, 0.132, 6.35], [3.167, 1.306, 6.17], [6.786, 10.088, 5.41], [8.024, 4.979, 6.561], [0.188, 7.177, 12.14], [7.291, 5.741, 11.852], [10.127, 3.3, 12.125], [7.524, 7.674, 7.425], [7.779, 2.079, 5.969], [0.487, 0.898, 7.796], [6.885, 9.453, 9.8], [9.926, 4.234, 13.462], [7.997, 10.326, 7.677], [5.934, 3.531, 6.951], [3.774, 6.914, 6.381], [8.062, 3.024, 9.806], [2.235, 3.555, 10.431], [10.144, 0.106, 11.211], [7.532, 3.424, 6.893], [5.614, 3.76, 11.99], [3.947, 5.738, 9.132], [5.308, 9.598, 6.02], [4.627, 8.132, 5.669], [0.841, 7.464, 6.772], [4.285, 0.281, 5.603], [6.874, 4.104, 9.843], [7.284, 10.023, 17.899], [7.67, 0.035, 12.153], [9.211, 0.348, 12.515], [4.343, 5.45, 5.916], [10.314, 6.887, 9.393], [6.187, 4.937, 11.024], [9.242, 3.531, 10.799], [0.737, 6.493, 13.492], [2.639, 5.129, 10.079], [1.095, 8.474, 11.735], [5.085, 10.034, 14.335], [1.712, 0.873, 5.538], [0.419, 5.168, 14.421], [4.184, 2.097, 13.305], [3.263, 3.032, 21.49], [3.471, 9.601, 15.676], [4.684, 9.587, 17.461], [8.464, 8.278, 23.445], [1.022, 8.242, 17.781], [9.76, 3.027, 23.073], [1.849, 8.28, 21.972], [4.512, 3.028, 23.074], [5.984, 10.028, 21.683], [6.151, 8.313, 17.943], [4.341, 7.772, 15.053], [8.513, 6.526, 21.487], [8.764, 7.101, 16.107], [8.463, 1.28, 23.445], [9.76, 6.527, 23.073], [9.762, 10.026, 23.074], [7.097, 1.277, 21.969], [0.851, 1.124, 18.052], [3.972, 1.217, 15.926], [3.413, 2.989, 19.296], [2.218, 10.149, 17.68], [8.512, 10.026, 21.488], [3.214, 8.28, 23.448], [5.889, 4.775, 18.186], [1.919, 10.401, 14.635], [3.214, 4.784, 23.449], [1.848, 4.78, 21.973], [3.492, 6.538, 19.386], [4.614, 4.789, 19.741], [0.405, 4.778, 23.495], [3.214, 1.281, 23.447], [8.464, 4.779, 23.446], [0.735, 6.529, 21.684], [9.572, 1.932, 12.854], [8.514, 3.028, 21.486], [5.657, 8.277, 23.493], [9.645, 1.609, 18.941], [5.986, 3.027, 21.684], [9.78, 4.613, 19.093], [4.512, 10.027, 23.074], [8.536, 10.238, 19.343], [7.591, 8.224, 19.718], [5.656, 1.277, 23.496], [8.122, 6.422, 14.334], [0.735, 3.028, 21.686], [0.735, 10.03, 21.685], [7.098, 4.777, 21.969], [4.563, 3.43, 17.636], [1.847, 1.279, 21.973], [8.606, 6.382, 19.377], [2.108, 8.239, 19.677], [7.097, 8.278, 21.97], [3.555, 10.004, 19.285], [2.108, 4.742, 19.924], [7.37, 3.324, 17.685], [3.263, 10.029, 21.489], [4.511, 6.527, 23.073], [5.984, 6.527, 21.682], [3.264, 6.53, 21.489], [10.087, 8.619, 16.092], [4.499, 1.262, 19.293], [0.406, 8.278, 23.497], [4.803, 6.454, 17.707], [2.028, 1.243, 19.818], [8.386, 3.045, 19.36], [7.265, 4.821, 19.853], [-0.151, 9.783, 18.616], [0.406, 1.277, 23.497], [9.877, 7.09, 18.096], [5.656, 4.776, 23.495], [4.722, 8.251, 19.585], [1.967, 6.207, 17.912], [9.502, 10.046, 13.839], [6.808, 1.926, 15.237], [0.206, 10.113, 15.161], [1.8, 4.461, 14.814], [5.288, 1.315, 14.564], [8.747, 2.714, 15.341], [5.926, 8.422, 14.474], [0.985, 4.718, 18.432], [2.325, 2.193, 14.809], [7.327, 1.351, 19.891], [3.153, 6.156, 15.844], [1.706, 3.057, 17.926], [10.066, 5.46, 15.781], [7.442, 6.336, 17.706], [0.08, 1.279, 16.139], [6.987, 8.186, 16.012], [2.156, 8.101, 16.21], [5.841, 1.387, 17.39]]}, "run_times": ["melt and quench of 2 cells with the learned potential PET-MAD, 64 runs (162 atoms): 1,924 to 5,153 s each on 4 vCPUs (AMD EPYC, Intel Xeon).", "r²SCAN relaxation, 127 runs (162 atoms): 104 to 951 s each on 16 vCPUs (AMD EPYC, Intel Xeon).", "HSE06 single point, 4 runs (162 atoms): 453 to 1,264 s each on 16 vCPUs (AMD EPYC, Intel Xeon)."]}